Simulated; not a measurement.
{"formula": "CsF", "space_group": "Fm-3m", "property": "an insulator's onset of absorption, refractive index and limiting solar efficiency", "method": {"name": "an absorption spectrum, starting from the crystal as relaxed in r²SCAN", "program": "dft", "settings": {"gap": "own", "wavelength": 589, "thickness": 500}, "run_in": "r²SCAN", "by_quantity": ["optical gap: r²SCAN with independent particles and r²SCAN's gap, where absorption reaches 1 per μm; by direct transitions alone, 0.38 eV above the indirect gap", "birefringence: r²SCAN with independent particles and r²SCAN's gap, at 589 nm; in size", "birefringence: r²SCAN with independent particles and r²SCAN's gap, at long wavelengths; in size", "electronic permittivity: r²SCAN with independent particles and r²SCAN's gap", "refractive index: r²SCAN with independent particles and r²SCAN's gap, at 589 nm", "refractive index: r²SCAN with independent particles and r²SCAN's gap, at long wavelengths"], "in_general": "Direct transitions are summed as independent particles, usually on r²SCAN's bands, and all are moved by one shift, to the chosen method's least direct gap. Excitons, local fields, phonons and spin–orbit coupling are left out. Abbe numbers are typically a quarter too high, and absorption near the edge is often only half the measured. The DFT code gives the shifted dielectric function and the gap's transitions, from few k-points, since it interpolates by k·p theory. Our own scripts work out the absorption, indices, Kane energy and a film's limiting efficiency under NREL's ASTM G173 spectrum."}, "values": {"photon_energy_at_which_absorption_reaches_1_per_μm_in_eV": "6.52 (by direct transitions alone, 0.38 eV above the indirect gap)", "height_of_the_onset_of_absorption_above_the_band_gap_in_eV": 0.38, "Kane_energy_of_the_transition_across_the_least_direct_gap_in_eV": 0.0, "spread_of_the_onset_of_absorption_between_polarisations_in_eV": 0, "absorption_coefficient_at_589_nm_in_per_μm": 0, "limiting_solar_efficiency_of_a_film_500_nm_thick_in_%": 0, "refractive_index_at_589_nm": 1.57, "refractive_index_at_589_nm_if_that_lies_below_the_direct_gap": 1.57, "long-wave_refractive_index_by_independent_particles": 1.56, "electronic_permittivity_by_independent_particles": 2.42, "birefringence_at_589_nm": 0, "birefringence_at_589_nm_if_that_lies_below_the_direct_gap": 0, "long-wave_birefringence_by_independent_particles": 0, "Abbe_number": 61.0}, "structure": {"cell": {"a": 6.012}, "sites": [["Cs", "4a", 0, 0, 0], ["F", "4b", 0.5, 0.5, 0.5]], "relaxed_in": "r²SCAN", "starting_structure": "a measured one from the Crystallography Open Database"}, "notes_on_the_results": {"notes": ["Optical spectrum by independent particles, in the DFT code with r²SCAN, without excitons, local fields, phonons or spin–orbit coupling. The least direct gap is the same as in r²SCAN, 6.23 eV. The band gap in r²SCAN is 6.14 eV, and without phonons nothing is absorbed between the two.", "The transition across r²SCAN's least direct gap, at X, is forbidden or nearly so: its Kane energy 2|p|²/m is under 0.01 eV. The first one at that point whose mean Kane energy is 1 eV or more lies 2.24 eV higher.", "Averaged over polarisations, absorption reaches 1 per μm (10⁴ cm⁻¹) at 6.52 eV, which is 0.38 eV above the band gap of 6.14 eV, and 10 per μm at 7.44 eV. At 589 nm (2.10 eV) there is none.", "Up to 13 eV, the mean ε₂ has peaks of 1.0 at 7.9 eV, 1.6 at 8.8 eV, 2.3 at 10.3 eV and 5.5 at 12.5 eV.", "With the ions held, the mean permittivity is 2.42 in the static limit, for a long-wave index of 1.56. At 589 nm the refractive index is 1.57. The index rises by 0.0094 from 656 to 486 nm, for an Abbe number of 61.0.", "So wide a gap takes little sunlight: a film 500 nm thick would have a limiting efficiency of 0.0%."]}, "run_times": {"this_calculation": ["r²SCAN single point with independent-particle optics, 2 runs (2 atoms, 7×7×7 k-mesh): 2 s (1 k-point for the optics, 7 empty bands) and 7 s (12 empty bands) on 4 vCPUs (Intel Xeon)."]}}